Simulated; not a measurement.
{"formula": "SrRh2P2", "space_group": "P3_221", "property": "spin–orbit splittings at the band edges", "method": {"name": "r²SCAN with spin–orbit coupling", "program": "our DFT code", "known_error": "In our tests on 11 semiconductors with no atom heavier than tellurium, r²SCAN's split-off energies were typically 5% under the measured ones (in Carrier and Wei, arXiv:cond-mat/0403409), while its gaps are usually too narrow, and its spin splittings have had only one test against measurement (Sakano et al., arXiv:1205.3005)."}, "notes": ["The bands, and so the gap, were made self-consistent with spin–orbit coupling, with no atom moved.", "Coordinates of k are in the reciprocal axes of the conventional cell."], "caution": "Some of these results are doubtful; see the notes after them.", "values": {"r²SCAN_gap_without_the_coupling_eV": 0.18, "r²SCAN_gap_with_the_coupling_eV": 0.17, "valence_top_at": "near k = (0.25, 0, 0.06)", "conduction_bottom_at": "near k = (0.02, 0, 0)", "valence_spin_splitting_meV": 11, "conduction_spin_splitting_meV": 13, "conduction_spin_splitting_coefficient_α_eV_Å": 0.29}, "structure": {"cell": {"a": 6.732, "c": 7.057}, "sites": [["Sr", "3a", 0.4005, 0, "2/3"], ["Rh", "3a", 0.8722, 0, "2/3"], ["Rh", "3b", 0.4838, 0, "1/6"], ["P", "6c", 0.1195, 0.7817, 0.0415]], "relaxed_in": "r²SCAN", "starting_structure": "a calculated one from the Open Quantum Materials Database"}, "ground_state": {"method": "r²SCAN", "program": "our DFT code", "energy_above_hull_meV_per_atom": 0, "magnetic_order": "none"}, "notes_on_the_results": {"notes": ["r²SCAN's gap with the coupling, 0.17 eV, is well under HSE06's with spin–orbit coupling, 0.41, which can make the spin splittings many times too large.", "Without the coupling, neither edge is a threefold level that lies clear of the other bands, so no split-off energy is given.", "Spins at the valence edge: the band's two branches lie 11 meV apart. The edge is a valley away from the k-points at which time reversal makes them meet, so it has no linear coefficient. Of such points the band comes nearest to the edge at M, 73 meV lower, near which its branches part by 2αk, with α of 0.25 eV Å roughly along [2 1 −1] and next to nothing across it.", "Spins at the conduction edge: the band's two branches lie 13 meV apart. The edge lies 0.022 Å⁻¹ from Γ, where time reversal makes them meet, and 1.3 meV lower than the band there. Near Γ they part by 2αk, with a linear coefficient α of 0.29 eV Å across [0 0 1] and 0.07 along it. The spins point towards the point or away from it, in a radial pattern. Their component along any one axis makes up at most 48% of their squared length, with each direction of k weighted by its splitting squared. Rashba's pattern makes up 0% of the spins' squared length, with the same weights.", "The remaining notes are on the crystal's structure and ground state.", "An estimate puts this formula's other structure higher. It rests on a stored DFT result in ABINIT's r²SCAN, shifted by a fit to the scale of our DFT code's r²SCAN. Only the shift depends on a structure that a learned potential relaxed.", "In r²SCAN, a gap as narrow as this crystal's is often half the real one, or less."]}, "run_times": {"this_property": ["Our DFT code, r²SCAN+SOC single point with band energies (15 atoms, 4×4×4 k-mesh, with a search for the band edges over many further k-points): 41 s on 16 vCPUs (AMD EPYC)."]}}